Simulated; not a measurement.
{"formula": "Ag5SiO4", "space_group": "Pnnm", "property": "Bader charges", "method": {"name": "r²SCAN, with Bader's analysis of the density", "program": "our DFT code", "known_error": "In our tests on over 100 crystals, our DFT code's and VASP's mean charges of an element differed by 0.01 e in the median, and by about 0.3 e at most, in perchlorates, where our DFT code's match a calculation with all the electrons."}, "notes": ["Sites are numbered by element in the order of the structure's list, and are given only where an element's atoms differ by 0.05 e or more.", "A Bader charge is not an oxidation state: in a salt it's usually smaller, and in an alloy it also counts how the atoms share the space.", "Our own script averages the atoms' charges, and gives any maximum of the density on a bond between two like atoms of a non-metal or metalloid to those atoms.", "The remaining notes are on the crystal's structure and ground state.", "r²SCAN puts Cu's and Ag's filled d levels too high, so such a compound's gap is typically 0.8 to 1.5 eV too narrow, and can close."], "structure": {"cell": {"a": 8.962, "b": 10.036, "c": 6.3}, "sites": [["Ag", "4g", 0.2068, 0.09, 0], ["Ag", "8h", 0.0658, 0.879, 0.2207], ["Ag", "8h", 0.1085, 0.3788, 0.264], ["Si", "4g", 0.2383, 0.6193, 0], ["O", "4g", 0.2638, 0.4562, 0], ["O", "4g", 0.3995, 0.6983, 0], ["O", "8h", 0.1465, 0.6581, 0.2168]], "relaxed_in": "r²SCAN", "starting_structure": "a calculated one from the Materials Project"}, "values": {"mean_charges_e": {"Ag": 0.49, "Si": 3.29, "O": -1.43}, "charges_of_unlike_sites_e": {"Ag1": 0.4, "Ag2": 0.44, "Ag3": 0.59}, "mean_basin_volumes_Å3": {"Ag": 17.6, "Si": 2.8, "O": 12.7}}, "ground_state": {"method": "r²SCAN", "program": "our DFT code", "energy_above_hull_meV_per_atom": 8, "magnetic_order": "none"}, "run_times": {"this_property": ["Our DFT code, r²SCAN single point with Bader charges (40 atoms, 72 k-points): 29 s on 16 vCPUs (AMD EPYC)."]}}